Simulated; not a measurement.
{"formula": "CrOCl", "space_group": "Pmmn", "property": "the gap in a hybrid made for molecules, with unscreened exchange at long range", "method": {"name": "a long-range corrected hybrid, starting from the crystal as relaxed in r²SCAN+U+rVV10 (U = 1 eV on Cr)", "program": "dft", "settings": {"hybrid": "LC-wPBE"}, "run_in": "LC-ωPBE", "as_run": ["The DFT code calculated the crystal as relaxed in r²SCAN+U+rVV10, with no atom moved and in its magnetic order, in LC-ωPBE, which has no exact exchange at short range and 100% at long range, on PBE."], "in_general": "CAM-B3LYP (Yanai et al., 2004) and LC-ωPBE (Vydrov and Scuseria, 2006) lack a crystal's screening. Spin–orbit coupling and zero-point motion are left out. Allowing for those, in our tests CAM-B3LYP's gaps were 1 to 3 eV too wide in semiconductors and main-group oxides, and LC-ωPBE's 4 to 5, reaching 5 and 7 with partly filled d shells. CAM-B3LYP was within about 1 eV in alkali halides and alkaline-earth fluorides. The DFT code gives the levels and the moments. Our own scripts find the band edges, taking levels between the k-mesh's points from a like hybrid of shorter range."}, "values": {"band_gap_by_LC-ωPBE_in_eV": 8.89}, "structure": {"origin_choice": 2, "cell": {"a": 3.19, "b": 3.858, "c": 7.706}, "sites": [["Cr", "2a", 0.25, 0.25, 0.1091], ["O", "2b", 0.25, 0.75, 0.0538], ["Cl", "2b", 0.25, 0.75, 0.6713]], "relaxed_in": "r²SCAN+U+rVV10 (U = 1 eV on Cr)", "starting_structure": "a calculated one from the Materials Project"}, "notes_on_the_results": {"notes": ["The DFT code calculated the crystal as relaxed in r²SCAN+U+rVV10, with no atom moved and in its magnetic order, in LC-ωPBE, which has no exact exchange at short range and 100% at long range, on PBE.", "Band gap (LC-ωPBE): 8.89 eV, indirect, from the zone-boundary point k = (0, 0, 0.5) to a point near k = (0.3, 0, 0.5). Both edges belong to the majority spin. The least direct gap within one spin is 9.13 eV, at the zone-boundary point k = (0, 0, 0.5). r²SCAN+U+rVV10's own gap is 1.87 eV, and its least direct gap within one spin is 2.04 eV. Here k is in the reciprocal axes of the conventional cell.", "Moments in LC-ωPBE: Cr 2.46 (2.46 before) μB, with a net moment of 3.00 μB per formula unit."]}, "run_times": {"this_calculation": ["LC-ωPBE single point (6 atoms, 64 k-points, spin-polarised): 22 s on 16 vCPUs (AMD EPYC).", "The DFT code, double-range-separated hybrid single point with band energies (6 atoms, 64 k-points, bands at 2 k-points, spin-polarised): 23 s on 16 vCPUs (AMD EPYC).", "Together these used 12 vCPU-minutes."]}}